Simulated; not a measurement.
{"formula": "TiSi2", "space_group": "Fddd", "property": "dilute substitutional solute", "of": {"solute": "Sr"}, "method": {"name": "r²SCAN supercell, relaxed in a fixed cell and corrected for its strain", "program": "dft", "known_error": "In pure non-magnetic metals, plain r²SCAN missed 22 measured heats of solution by 0.13 eV on average and up to 0.5, 32 changes of volume by 0.6 Å³ and up to 3.8, with transition metals' the worst, and 18 bindings with a vacancy by 0.07 eV and up to 0.2, and all three heats at saturation were 0.3 to 0.7 eV too high; no compound was checked."}, "notes": ["One atom of Sr took the place of one of Ti or Si in a supercell of 48 atoms that repeats every 9.5 Å, and the atoms were relaxed in the fixed cell. Each of two unlike sites was calculated.", "No site between the atoms was calculated. Each relaxation kept its starting symmetry, so a lower form with less would have been missed. Zero-point motion and the entropy of vibrations are left out.", "The remaining notes are on the crystal's structure and ground state.", "A real form can lie above another if it is made at high pressure or temperature. DFT can also misrank two forms, as r²SCAN puts rutile above anatase, and hcp Co above bcc."], "caution": "Some of these results are doubtful; see the notes after them.", "structure": {"origin_choice": 2, "cell": {"a": 4.777, "b": 8.229, "c": 8.523}, "sites": [["Ti", "8a", 0.125, 0.125, 0.125], ["Si", "16f", 0.125, 0.4624, 0.125]], "relaxed_in": "r²SCAN", "starting_structure": "a measured one from the Crystallography Open Database"}, "values": {"replaces": "Ti", "heat_of_solution_from_its_element_eV": 4.21, "chemical_potential_of_the_replaced_atom_for_that_heat_from_its_element_eV": -1.59, "heat_of_solution_at_saturation_eV": 5.48, "change_of_volume_Å3_per_solute_atom": 23.7}, "ground_state": {"method": "r²SCAN", "program": "dft", "energy_above_hull_meV_per_atom": 23, "magnetic_order": "none"}, "notes_on_the_results": {"notes": ["Its heat of solution on Ti is 4.21 eV, counted from fcc Sr (space group Fm-3m, ferromagnetic in r²SCAN, unlike the real metal; the moments lower it by about 8 meV per atom). That is for the growth of the host that favours the solute most, with a chemical potential, counted from the element at 0 K, of −1.59 eV for Ti, in equilibrium with elemental Si. It would be 4.40 eV on Si, in the growth that favours each. At saturation the heat on Ti is 5.48 eV, with chemical potentials, counted from the elements at 0 K, of −1.27 eV for Sr and −1.59 eV for Ti, in equilibrium with solid SrSi₂ from the Materials Project. The higher that is, the less dissolves.", "Relaxing moves the nearest atoms: 10 Si by 0.17 Å outwards on average. By the cell's stress and the host's bulk modulus, each atom of Sr would swell the crystal by 23.7 Å³, or 170% of a mean atom's volume. For the fixed cell's strain, 0.26 eV has been taken off its energy there. For so large a misfit, larger cells changed the heats by up to 0.2 eV in our tests. No moment was put on the solute.", "The remaining notes are on the crystal's structure and ground state.", "The crystal lies 23 meV per atom above another structure of this formula, one from the Materials Project in space group Cmcm."]}, "run_times": {"this_property": ["Choice of a supercell: 3 s on 16 vCPUs (Intel Xeon).", "r²SCAN single point, 3 runs (6 atoms, 12×12×12 k-mesh): 8 to 13 s each on 4 vCPUs, summing to 33 s.", "r²SCAN single point, 4 runs (48 atoms): from 30 s (3×3×3 k-mesh, spin-polarised) to 4.0 min (6×6×6 k-mesh) on 16 vCPUs, summing to 6.7 min.", "r²SCAN relaxation in a fixed cell, 4 runs (48 atoms, 3×3×3 k-mesh): from 20 s (4 steps) to 35 s (5 steps) on 16 vCPUs, summing to 1.8 min.", "Together these used 2.3 vCPU-hours.", "Its runs, timed or not, include those on the perfect crystal, but not any shared ones behind its elements' energies and its competing phases."]}}